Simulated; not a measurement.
{"formula": "Fe7(PO4)6", "space_group": "P-1", "property": "electric field gradients and quadrupole couplings", "method": {"name": "r²SCAN+U (U = 2.5 eV on Fe)", "program": "dft", "known_error": "In our tests on 74 crystals, none a known magnet or with a U, 83 quadrupole couplings lay typically 10% from the measured ones, but small ones can be far off, and in four salts with nearly degenerate d orbitals Fe's Mössbauer splittings were mostly 1.6 to 3 times too large."}, "notes": ["The gradients are for atoms at rest. Vzz is the tensor's principal value of largest size. A coupling is the size of eQVzz/h, for the isotope's tabulated quadrupole moment Q (Stone, IAEA, INDC(NDS)-0833, 2021). A site's number counts its element's sites in the structure's order.", "The gradients are those of the magnetic state, whose order, uneven filling of the orbitals or slight distortion can give a site a gradient or an asymmetry that the structure's symmetry forbids. Where it makes a site's atoms differ, the largest is given. An NQR line leaves out the hyperfine field of that order, which would split it.", "The remaining notes are on the crystal's structure and ground state.", "In our tests on oxides, the gap in r²SCAN with a U missed measured ones by 0.5 eV on average, and was about as often too wide as too narrow.", "r²SCAN+U can choose the wrong magnetic order, or give one to a crystal that really has none."], "caution": "Some of these results are doubtful; see the notes after them.", "values": {"sites": {"Fe1": {"Vzz_1e21_V_per_m2": 15.0, "asymmetry": 0.25}, "Fe2": {"Vzz_1e21_V_per_m2": -2.47, "asymmetry": 0.28}, "Fe3": {"Vzz_1e21_V_per_m2": 14.7, "asymmetry": 0.66}, "Fe4": {"Vzz_1e21_V_per_m2": -3.94, "asymmetry": 0.8}, "P1": {"Vzz_1e21_V_per_m2": -2.57, "asymmetry": 0.09}, "P2": {"Vzz_1e21_V_per_m2": -1.37, "asymmetry": 0.28}, "P3": {"Vzz_1e21_V_per_m2": -0.86, "asymmetry": 0.35}, "O1": {"Vzz_1e21_V_per_m2": 9.48, "asymmetry": 0.53, "Vzz_axis": "towards a neighbouring P", "isotope": "17O", "quadrupole_coupling_size_MHz": 5.87, "highest_NQR_line_MHz": 1.68}, "O2": {"Vzz_1e21_V_per_m2": 9.34, "asymmetry": 0.8, "Vzz_axis": "towards a neighbouring P", "isotope": "17O", "quadrupole_coupling_size_MHz": 5.78, "highest_NQR_line_MHz": 1.58}, "O3": {"Vzz_1e21_V_per_m2": 9.85, "asymmetry": 0.15, "Vzz_axis": "towards a neighbouring P", "isotope": "17O", "quadrupole_coupling_size_MHz": 6.1, "highest_NQR_line_MHz": 1.82}, "O4": {"Vzz_1e21_V_per_m2": 9.37, "asymmetry": 0.62, "Vzz_axis": "towards a neighbouring P", "isotope": "17O", "quadrupole_coupling_size_MHz": 5.8, "highest_NQR_line_MHz": 1.63}, "O5": {"Vzz_1e21_V_per_m2": 10.1, "asymmetry": 0.16, "Vzz_axis": "towards a neighbouring P", "isotope": "17O", "quadrupole_coupling_size_MHz": 6.24, "highest_NQR_line_MHz": 1.86}, "O6": {"Vzz_1e21_V_per_m2": 9.15, "asymmetry": 0.65, "Vzz_axis": "towards a neighbouring P", "isotope": "17O", "quadrupole_coupling_size_MHz": 5.66, "highest_NQR_line_MHz": 1.59}, "O7": {"Vzz_1e21_V_per_m2": 10.2, "asymmetry": 0.04, "Vzz_axis": "towards a neighbouring P", "isotope": "17O", "quadrupole_coupling_size_MHz": 6.31, "highest_NQR_line_MHz": 1.89}, "O8": {"Vzz_1e21_V_per_m2": 8.48, "asymmetry": 0.86, "Vzz_axis": "towards a neighbouring P", "isotope": "17O", "quadrupole_coupling_size_MHz": 5.25, "highest_NQR_line_MHz": 1.42}, "O9": {"Vzz_1e21_V_per_m2": 10.2, "asymmetry": 0.7, "Vzz_axis": "towards a neighbouring P", "isotope": "17O", "quadrupole_coupling_size_MHz": 6.29, "highest_NQR_line_MHz": 1.75}, "O10": {"Vzz_1e21_V_per_m2": 9.17, "asymmetry": 0.7, "Vzz_axis": "towards a neighbouring P", "isotope": "17O", "quadrupole_coupling_size_MHz": 5.68, "highest_NQR_line_MHz": 1.58}, "O11": {"Vzz_1e21_V_per_m2": 10.2, "asymmetry": 0.09, "Vzz_axis": "towards a neighbouring P", "isotope": "17O", "quadrupole_coupling_size_MHz": 6.3, "highest_NQR_line_MHz": 1.89}, "O12": {"Vzz_1e21_V_per_m2": 9.5, "asymmetry": 0.71, "Vzz_axis": "towards a neighbouring P", "isotope": "17O", "quadrupole_coupling_size_MHz": 5.88, "highest_NQR_line_MHz": 1.63}}}, "structure": {"cell": {"a": 6.39, "b": 7.972, "c": 9.355, "alpha": 105.17, "beta": 108.33, "gamma": 101.52}, "sites": [["Fe", "1a", 0, 0, 0], ["Fe", "2i", 0.0446, 0.7228, 0.5294], ["Fe", "2i", 0.2817, 0.8108, 0.289], ["Fe", "2i", 0.3834, 0.4527, 0.1142], ["P", "2i", 0.0931, 0.5949, 0.8335], ["P", "2i", 0.2289, 0.1515, 0.7679], ["P", "2i", 0.3992, 0.2314, 0.3699], ["O", "2i", 0.0203, 0.1901, 0.6572], ["O", "2i", 0.0661, 0.5508, 0.6552], ["O", "2i", 0.1152, 0.7892, 0.9177], ["O", "2i", 0.1219, 0.5331, 0.1618], ["O", "2i", 0.2107, 0.9523, 0.7048], ["O", "2i", 0.2256, 0.2018, 0.9394], ["O", "2i", 0.2505, 0.2803, 0.4628], ["O", "2i", 0.2766, 0.0383, 0.2406], ["O", "2i", 0.3092, 0.5412, 0.9163], ["O", "2i", 0.3668, 0.7617, 0.5073], ["O", "2i", 0.4479, 0.365, 0.2852], ["O", "2i", 0.4559, 0.2699, 0.773]], "relaxed_in": "r²SCAN+U (U = 2.5 eV on Fe)", "starting_structure": "a calculated one from the Materials Project"}, "ground_state": {"method": "r²SCAN+U", "program": "dft", "energy_above_hull_meV_per_atom": 0, "magnetic_order": "antiferromagnetic"}, "notes_on_the_results": {"notes": ["By Löwdin's projections, O11's p orbital along the axis of Vzz holds 1.58 electrons, and the two across it 1.79 each on average; O7's p orbital along the axis of Vzz holds 1.58 electrons, and the two across it 1.79 each on average; O9's p orbital along the axis of Vzz holds 1.58 electrons, and the two across it 1.80 each on average. These counts move charge from anions to cations, so they compare only between sites with like neighbours, and to about 0.03 electron. In our tests such counts followed large changes of a gradient, but not always those of about 10%.", "Where the asymmetry is near 1, Vzz's sign and axis say little.", "The remaining notes are on the crystal's structure and ground state.", "The electrons with a U may settle in several states, and this is the lowest that a search found in this cell."]}, "run_times": {"this_property": ["r²SCAN+U single point with electric field gradients (74 atoms, 48 k-points, spin-polarised): 6.0 min on 16 vCPUs (AMD EPYC).", "r²SCAN+U single point (74 atoms, 48 k-points, spin-polarised): 8.0 min on 16 vCPUs (AMD EPYC).", "Together these used 3.7 vCPU-hours."]}}